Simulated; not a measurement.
{"material": "amorphous SiO₂/largely crystalline HfO₂ with an oxide layer of 50% Dy and 50% Hg", "family": "dipole layers between amorphous silica and largely crystalline hafnia", "design": {"dopant": "Hg", "codopant": "Dy", "share": 50}, "added_cations_1e14_per_cm2": {"Dy": 3.63, "Hg": 3.63}, "method": "Learned potentials made this structure. NEP89 quenched the two films, and PET-MAD relaxed them, and then, with every mass set to 25 u, melted the middle of the stack at 5000 K, held it at 3200 K for 4.5 ps, cooled it to 1400 K in 9 ps and then to 100 K, and relaxed it. r²SCAN in our DFT code at 500 eV (PAW, Γ point, dipole correction) then relaxed it for up to 12 steps, towards 0.12 eV/Å. Atoms tagged 0 stayed where the potentials put them, and those tagged 2 moved as one body. The undoped stacks' and crystalline oxides' values were calculated beforehand in our DFT code, with the same PAW files. A threshold shift is the vacuum step of a blank, which is the same stack with a layer of HfO₂, less this stack's. The learned potential is poor for open 4f shells, so it melted Y in place of Dy, and only the DFT relaxation tells the two apart. There Dy is trivalent, with its 4f electrons held in the core, so their levels are left out of the gap.", "check_against_measurements": "This method missed its check: for six elements, differences between mean shifts were 0.32 V off, where 0.25 was allowed and predicting no change gives 0.44. That supports a large change's direction, and not its size. The other quantities are unchecked. Measured with Dy alone, in other stacks: about −0.25 V from a 1 nm cap, of which an unknown share reached the interface (Van Elshocht et al., Journal of Vacuum Science and Technology B 27, 209, 2009). No measured shift was compared for Hg.", "limits": "There is no silicon channel, gate metal or fixed charge, and the layer was put at the interface by hand. The potentials have no explicit long-range electrostatics. PET-MAD's energies favour large dipoles more than r²SCAN's do, so it probably exaggerates differences between layers. The slab's free faces can set its gap. The melt's height is fixed by an assumed volume for each oxide, which the added thickness mostly repeats.", "note": "This is one small glass. Its step scatters from glass to glass by 0.6 to 1.2 V, depending on the layer, so only the mean of many is a prediction. A state's shares are as our DFT code divides it among the atoms, and another division would give other shares.", "caution": "Some of these results are doubtful; see the notes after them.", "zero_of_the_shifts": "The blank only adds HfO₂ to HfO₂, which should shift nothing, yet its vacuum step lies 0.26 ± 0.05 V from that of the stack with no layer, for an unknown cause. So the zero of these shifts is unsure by about that much, and those from the blank were mostly more negative than the measured ones.", "r2SCAN": {"vacuum_step_hafnia_less_silica_eV": -0.528, "slab_gap_eV": 1.537, "highest_filled_state_shares": {"O": 0.95, "Si": 0.0, "Hf": 0.03, "Hg": 0.0, "Dy": 0.02}, "lowest_empty_state_shares": {"O": 0.48, "Si": 0.03, "Hf": 0.01, "Hg": 0.48, "Dy": 0.01}, "threshold_shift_V": -1.152, "largest_force_left_eV_per_angstrom": 0.322, "dopants": {"Dy": {"effective_coordination_number": 5.5, "oxygen_bond_angstrom": 2.257, "share_of_its_oxygens_on_Si": 0.37, "share_of_its_oxygens_on_Hf": 0.74}, "Hg": {"effective_coordination_number": 2.39, "oxygen_bond_angstrom": 2.08, "share_of_its_oxygens_on_Si": 0.67, "share_of_its_oxygens_on_Hf": 0.22}}, "Si_O_Si_bridges": 42, "oxygens_on_one_Si": 12, "O_O_bonds": 0}, "structure_from_the_learned_potentials": {"cell_angstrom": [10.5, 10.5, 29.0], "elements": "O O Si O O Si O Si Si O O O Si O O O O O O O O O O Si O O O O O Si Si O Si Si O O O O Si O O O O Si Si O Si Si Si O O Si Si O Si O O O Si O O O Si O Si O O Si O O O Si O O Hf O O O Hf O Hf O O O O O O Hf O O Hf O O O O O Hf O Hf O Hf O Hf O Hf Hf O Hf Hf Hf O Hf O O Hf O O Hf O Hf O Hf O O O O O O O O Hf Hf O Hf O O O O Hf O Hf O O O Hg Hg O Hg O O Dy Dy O O O O O Dy Dy Hg O O", "tags": "101110010000011110111100011001100101111000100010100000101101001000011010121221211211122112111121122211222212222121212122112212211112111222211212111111111111111111", "positions_angstrom": [[7.062, 8.884, 11.306], [4.267, 9.809, 8.674], [1.605, 2.525, 10.196], [9.446, 3.396, 13.807], [0.332, 1.556, 10.354], [1.011, 0.326, 6.626], [6.202, 9.382, 6.753], [6.154, 10.213, 11.714], [4.406, 6.244, 7.095], [1.91, 1.123, 5.525], [3.037, 5.492, 7.486], [6.726, 3.792, 5.065], [10.164, 8.204, 6.514], [0.894, 6.138, 10.038], [6.472, 0.132, 13.263], [1.169, 0.107, 15.757], [8.45, 2.049, 11.465], [7.624, 4.59, 7.484], [2.358, 9.51, 10.51], [4.633, 9.697, 11.643], [1.512, 3.602, 11.444], [2.814, 1.466, 9.807], [8.337, 10.475, 7.744], [10.288, 6.881, 9.055], [7.386, 8.302, 8.792], [1.659, 3.714, 9.087], [9.113, 10.086, 10.43], [5.408, 3.419, 7.347], [9.9, 5.67, 8.049], [1.354, 9.488, 16.843], [3.043, 9.651, 12.028], [10.489, 1.35, 7.332], [3.357, 1.663, 6.052], [1.171, 5.247, 11.41], [8.288, 2.269, 6.412], [10.393, 5.423, 12.394], [2.506, 5.884, 12.044], [7.8, 4.71, 12.062], [8.236, 8.711, 10.195], [9.252, 4.658, 5.562], [2.946, 2.609, 7.333], [0.332, 9.541, 5.9], [2.74, 8.322, 12.949], [2.288, 4.052, 7.661], [7.985, 3.82, 6.093], [8.599, 2.178, 9.048], [7.418, 2.211, 10.212], [4.647, 9.438, 7.132], [2.815, 10.409, 9.232], [0.233, 6.815, 5.879], [1.908, 10.267, 7.851], [6.268, 4.406, 8.337], [8.918, 1.454, 7.65], [4.84, 5.424, 5.729], [9.05, 4.831, 13.137], [10.433, 8.205, 8.128], [2.766, 9.387, 17.68], [6.532, 3.558, 9.734], [7.622, 9.087, 7.407], [9.224, 7.414, 10.212], [4.16, 0.255, 6.279], [5.475, 5.844, 8.304], [9.671, 0.896, 11.312], [4.175, 7.852, 6.885], [10.364, 5.351, 6.517], [8.543, 8.26, 6.354], [1.026, 4.237, 6.66], [3.039, 6.756, 13.299], [2.298, 6.208, 14.667], [4.233, 2.712, 5.135], [6.393, 0.957, 10.592], [5.255, 3.833, 5.751], [8.496, 7.33, 16.847], [6.732, 0.816, 23.874], [7.031, 2.596, 19.797], [6.735, 4.315, 23.884], [1.481, 0.814, 23.875], [8.142, 0.853, 20.289], [2.776, 9.556, 23.506], [2.857, 7.758, 19.821], [6.987, 6.086, 19.894], [9.502, 2.564, 22.115], [5.648, 0.881, 20.254], [0.429, 9.818, 18.256], [2.967, 5.831, 17.956], [9.174, 7.816, 23.927], [6.78, 6.062, 21.922], [4.413, 4.316, 18.527], [5.644, 4.319, 20.289], [6.777, 9.566, 21.917], [1.671, 6.029, 19.677], [0.425, 2.372, 18.322], [2.914, 0.731, 19.694], [5.659, 7.813, 20.282], [6.781, 2.572, 21.921], [0.419, 4.247, 20.187], [9.732, 4.093, 18.244], [1.529, 6.06, 21.922], [2.779, 2.56, 23.508], [6.733, 7.817, 23.876], [6.894, 9.606, 19.789], [8.181, 4.466, 19.697], [8.028, 9.562, 23.501], [4.249, 9.558, 22.115], [0.115, 0.814, 22.401], [8.029, 2.562, 23.505], [5.5, 9.69, 18.373], [8.029, 6.062, 23.508], [2.778, 6.057, 23.51], [0.114, 7.812, 22.402], [3.922, 7.81, 23.933], [2.666, 4.634, 15.912], [3.927, 4.308, 23.934], [8.576, 4.754, 16.793], [5.363, 7.81, 22.405], [0.351, 7.949, 20.216], [4.251, 6.06, 22.122], [9.544, 0.865, 18.861], [1.48, 7.809, 23.878], [0.118, 4.313, 22.405], [2.931, 4.365, 20.022], [1.836, 9.488, 19.829], [9.173, 0.81, 23.926], [9.5, 9.564, 22.109], [4.671, 4.561, 16.389], [3.921, 0.804, 23.928], [1.531, 2.57, 21.921], [10.484, 6.12, 18.427], [8.382, 9.775, 18.317], [0.428, 0.783, 20.362], [4.437, 0.965, 18.208], [5.368, 4.312, 22.409], [5.868, 5.974, 18.233], [1.839, 2.578, 19.735], [3.147, 2.743, 18.08], [4.254, 2.562, 22.121], [1.527, 9.561, 21.919], [9.177, 4.311, 23.928], [5.363, 0.81, 22.403], [8.142, 7.704, 19.747], [9.574, 8.042, 18.34], [1.484, 4.312, 23.883], [8.416, 2.403, 18.27], [9.501, 6.063, 22.119], [7.425, 2.535, 14.055], [4.95, 2.432, 14.999], [0.638, 8.055, 16.588], [5.837, 9.366, 14.848], [10.183, 0.604, 12.771], [4.558, 0.724, 16.276], [10.16, 6.181, 15.844], [4.398, 7.8, 18.088], [2.672, 3.068, 14.746], [4.642, 6.558, 13.485], [0.804, 4.465, 16.598], [8.57, 5.909, 14.279], [2.613, 0.454, 12.823], [1.226, 1.442, 14.072], [6.837, 5.971, 16.17], [6.157, 5.657, 12.614], [5.68, 2.614, 18.303], [5.521, 7.799, 16.105]]}, "structure_after_r2SCAN": {"cell_angstrom": [10.5, 10.5, 29.0], "elements": "O O Si O O Si O Si Si O O O Si O O O O O O O O O O Si O O O O O Si Si O Si Si O O O O Si O O O O Si Si O Si Si Si O O Si Si O Si O O O Si O O O Si O Si O O Si O O O Si O O Hf O O O Hf O Hf O O O O O O Hf O O Hf O O O O O Hf O Hf O Hf O Hf O Hf Hf O Hf Hf Hf O Hf O O Hf O O Hf O Hf O Hf O O O O O O O O Hf Hf O Hf O O O O Hf O Hf O O O Hg Hg O Hg O O Dy Dy O O O O O Dy Dy Hg O O", "tags": "101110010000011110111100011001100101111000100010100000101101001000011010121221211211122112111121122211222212222121212122112212211112111222211212111111111111111111", "positions_angstrom": [[7.078, 8.992, 11.28], [4.267, 9.809, 8.674], [1.688, 2.54, 10.195], [9.504, 3.507, 13.852], [0.389, 1.597, 10.333], [1.011, 0.326, 6.626], [6.202, 9.382, 6.753], [6.205, 10.355, 11.61], [4.406, 6.244, 7.095], [1.91, 1.123, 5.525], [3.037, 5.492, 7.486], [6.726, 3.792, 5.065], [10.164, 8.204, 6.514], [0.917, 6.151, 10.007], [6.655, 0.456, 13.096], [1.593, 0.561, 15.471], [8.483, 2.086, 11.388], [7.624, 4.59, 7.484], [2.396, 9.557, 10.475], [4.688, 9.884, 11.71], [1.644, 3.615, 11.46], [2.878, 1.496, 9.758], [8.337, 10.475, 7.744], [10.288, 6.881, 9.055], [7.386, 8.302, 8.792], [1.68, 3.738, 9.1], [9.176, 10.101, 10.423], [5.408, 3.419, 7.347], [9.9, 5.67, 8.049], [1.812, 9.875, 16.488], [3.066, 9.823, 11.965], [10.489, 1.35, 7.332], [3.357, 1.663, 6.052], [1.279, 5.277, 11.361], [8.288, 2.269, 6.412], [10.51, 5.395, 12.363], [2.602, 6.0, 11.913], [7.848, 4.674, 12.051], [8.259, 8.74, 10.178], [9.252, 4.658, 5.562], [2.946, 2.609, 7.333], [0.332, 9.541, 5.9], [2.734, 8.508, 12.868], [2.288, 4.052, 7.661], [7.985, 3.82, 6.093], [8.599, 2.178, 9.048], [7.426, 2.277, 10.163], [4.647, 9.438, 7.132], [2.835, 10.441, 9.195], [0.233, 6.815, 5.879], [1.908, 10.267, 7.851], [6.268, 4.406, 8.337], [8.918, 1.454, 7.65], [4.84, 5.424, 5.729], [9.113, 4.913, 13.077], [10.433, 8.205, 8.128], [3.256, 9.774, 17.266], [6.54, 3.615, 9.749], [7.622, 9.087, 7.407], [9.226, 7.424, 10.219], [4.16, 0.255, 6.279], [5.475, 5.844, 8.304], [9.724, 0.931, 11.26], [4.175, 7.852, 6.885], [10.364, 5.351, 6.517], [8.543, 8.26, 6.354], [1.026, 4.237, 6.66], [3.17, 6.958, 13.098], [2.502, 6.416, 14.485], [4.233, 2.712, 5.135], [6.406, 1.023, 10.45], [5.255, 3.833, 5.751], [8.93, 7.785, 16.436], [7.219, 1.24, 23.501], [7.524, 3.019, 19.448], [7.222, 4.739, 23.511], [1.968, 1.238, 23.502], [8.612, 1.261, 19.919], [3.264, 9.98, 23.133], [3.304, 8.162, 19.468], [7.46, 6.488, 19.538], [9.99, 2.988, 21.742], [6.104, 1.296, 19.83], [0.907, 10.212, 17.896], [3.423, 6.174, 17.589], [9.661, 8.24, 23.554], [7.268, 6.486, 21.55], [4.868, 4.735, 18.258], [6.116, 4.73, 19.932], [7.264, 9.99, 21.544], [2.104, 6.449, 19.33], [0.887, 2.775, 17.976], [3.396, 1.149, 19.296], [6.133, 8.219, 19.886], [7.268, 2.996, 21.548], [0.9, 4.673, 19.798], [10.172, 4.503, 17.922], [2.016, 6.484, 21.55], [3.266, 2.984, 23.135], [7.22, 8.241, 23.503], [7.403, 9.983, 19.422], [8.645, 4.864, 19.394], [8.516, 9.986, 23.128], [4.736, 9.982, 21.742], [0.602, 1.238, 22.028], [8.517, 2.986, 23.132], [5.978, 10.072, 18.007], [8.516, 6.486, 23.135], [3.265, 6.481, 23.137], [0.601, 8.236, 22.029], [4.41, 8.234, 23.56], [2.957, 4.875, 15.732], [4.414, 4.732, 23.562], [8.969, 5.227, 16.556], [5.85, 8.234, 22.032], [0.818, 8.369, 19.83], [4.739, 6.484, 21.749], [10.009, 1.273, 18.498], [1.968, 8.233, 23.505], [0.605, 4.737, 22.032], [3.408, 4.756, 19.683], [2.278, 9.893, 19.488], [9.661, 1.234, 23.553], [9.988, 9.988, 21.736], [5.173, 4.954, 15.853], [4.409, 1.228, 23.555], [2.019, 2.994, 21.548], [10.941, 6.549, 18.041], [8.85, 10.195, 17.935], [0.922, 1.196, 19.978], [4.971, 1.326, 17.985], [5.855, 4.736, 22.036], [6.271, 6.331, 17.9], [2.29, 2.984, 19.374], [3.6, 3.193, 17.629], [4.741, 2.986, 21.748], [2.014, 9.985, 21.546], [9.664, 4.735, 23.556], [5.85, 1.234, 22.03], [8.606, 8.107, 19.341], [10.035, 8.458, 17.935], [1.972, 4.736, 23.51], [8.871, 2.811, 17.905], [9.989, 6.487, 21.746], [8.045, 2.005, 13.761], [5.381, 2.974, 15.272], [1.067, 8.471, 16.183], [6.075, 9.66, 14.692], [10.163, 0.798, 12.776], [5.341, 1.067, 15.916], [10.544, 6.571, 15.486], [4.846, 8.169, 17.844], [2.92, 3.389, 14.506], [4.784, 6.938, 13.074], [1.086, 4.798, 16.277], [8.73, 6.137, 14.064], [2.599, 0.694, 12.592], [1.434, 1.894, 13.857], [7.267, 6.378, 15.859], [6.255, 5.803, 12.452], [6.122, 3.043, 17.966], [5.809, 8.055, 15.822]]}, "notes_on_the_results": {"known_limit": "Where our DFT code holds a lanthanide's 4f shell in the core, it uses pslibrary's PAW files with an added f projector. That projector was set by agreement with VASP, so a repeat in VASP isn't wholly independent. "}, "run_times": ["melt and quench of 2 cells with the learned potential PET-MAD, 64 runs (162 atoms): 2,277 to 5,205 s each on 4 vCPUs (AMD EPYC, Intel Xeon).", "r²SCAN relaxation in our DFT code, 122 runs (162 atoms): 187 to 1,549 s each on 16 vCPUs (AMD EPYC, Intel Xeon).", "HSE06 single point in our DFT code, 3 runs (162 atoms): 560 to 1,473 s each on 16 vCPUs (AMD EPYC, Intel Xeon)."]}